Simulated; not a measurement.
{"material": "Fm-3m NbN(100) on I4/mmm NbPd₃(001)", "family": "joints between two conductors", "design": {"substrate": "NbPd3", "film": "NbN", "fit": 1}, "method": "One abrupt interface between two stoichiometric slabs in vacuum, at 0 K, with the film strained to the substrate. Indices are on the axes of each space group's standard setting. Each crystal was relaxed beforehand in r²SCAN+rVV10 in VASP. The learned potential PET-MAD ranked its faces and endings, and with D3 chose the arrangement, and but for magnetic metals and some other magnets set the film's thinning and inner displacements and each slab's far face, which DFT holds as they are. r²SCAN+rVV10 in our DFT code (PAW, 480 eV, dipole correction) relaxed up to 6 Å on each side of the interface, and the same atoms of each slab alone, for up to three pairs of endings. The values are those of the pair with the highest work of separation less the cost of its two cuts, which is the potential's less what the bare slabs gain in DFT.", "check_against_measurements": {"summary": "The works were compared with published values for 30 pairs. The 6 pairs of solid elements, whose values rest on estimated surface energies, were 0.27 J/m² off (root mean square), but the 24 of a metal on a carbide, nitride or boride, mostly measured as liquid drops and then raised by 28% (the median by which the solid metals' calculated surface energies exceed their liquids' measured surface tensions), were 1.3 J/m² too high on average, and their differences hardly beat predicting none (1.15 against 1.26 J/m²). The work functions of 41 faces, nearly all of elements, were 0.31 eV off, and 0.11 eV too low on average. Works between other compounds, and the distance, are unchecked. About a fifth of the library was added after this comparison: most of its magnets, ordered alloys and semimetals, every crystal of over 24 atoms, and those with Pr, Nd or a noble gas.", "properties": {"work of separation": {"bar": "missed, with an error in a change of 1.18 J/m², against a bar of 0.45 and 1.44 for predicting no change", "least_change_taken_as_resolved": "1.45 J/m²"}, "contact potential": {"bar": "missed, with an error in a change of 0.41 eV, against a bar of 0.30 and 0.82 for predicting no change", "least_change_taken_as_resolved": "0.45 eV"}}}, "warnings": ["Nothing tests how far the two crystals would react in time, or whether this interface could be grown. Other faces, endings or oxygen contents can give very different values."], "substrate": {"formula": "NbPd3", "space_group": "I4/mmm", "lattice_lengths_A": [3.896, 3.896, 7.995], "face": "(001)", "cells_in_the_ending": 1, "outer_planes_before_relaxing": "NbPd, Pd₂ at 2.0 Å", "on_the_relaxed_bare_face": "each element's outermost atom lies at a depth of 0.0 Å for Pd and 0.1 Å for Nb", "bare_work_function_eV": 4.77}, "film": {"formula": "NbN", "space_group": "Fm-3m", "lattice_lengths_A": [4.404, 4.404, 4.404], "face": "(100)", "cells_in_the_ending": 1, "outer_planes_before_relaxing": "NbN, NbN at 2.2 Å", "on_the_relaxed_bare_face": "each element's outermost atom lies at a depth of 0.0 Å for N and 0.4 Å for Nb", "note": "The lattice lengths are the unstrained crystal's, and the bare levels the strained film's.", "bare_work_function_eV": 3.27}, "fit": "8 cells of NbN(100) on 5 of NbPd₃(001), with [010] along [120], in 75.9 Å² and 156 atoms; the film is strained by −1.1% and −1.1% in the plane and +0.7% along its normal", "values": {"work_of_separation_J_per_m2": 3.1, "shortest_distance_across_A": 2.07, "contact_potential_eV": -1.5}, "standard_errors": {}, "definitions": {"work_of_separation_J_per_m2": "The energy to part the interface into two relaxed slabs, with the film still strained.", "shortest_distance_across_A": "The shortest distance between an atom of the substrate and one of the film.", "contact_potential_eV": "The film's work function less the substrate's, on the bare faces that join."}, "search": ["the learned potential PET-MAD, with D3's dispersion, relaxed 32 placings of 2 pairs of endings, and has a work of separation of 3.10 J/m² for this one", "NbPd₃ ends, before relaxing and in one cell of its face, in NbPd, Pd₂ at 2.0 Å", "NbN ends, before relaxing and in one cell of its face, in NbN, NbN at 2.2 Å"], "other_endings": ["in the same DFT with NbPd₃ ending in Pd₂, NbPd at 2.0 Å, which ranks 0.95 J/m² behind: contact potential −1.13 eV and work of separation 2.16 J/m², with a bare work function of 4.40 eV for NbPd₃ and N–Pd nearest across (its joined cell's furthest atom, of Nb, moved 0.48 Å)"], "bonding": "shortest distance across 2.07 Å (N–Nb, the film's atom first); contacts within 1.17 times their covalent radii and 0.7 Å of both atoms' shortest: N–Nb 6.6 per nm² at 2.07–2.31 Å, Nb–Pd 15.8 per nm² at 2.69–3.06 Å, Nb–Nb 5.3 per nm² at 2.73–2.78 Å", "structure": {"cell_A": [[3.896, 7.793, 0.0], [-7.793, 3.896, 0.0], [0.0, 0.0, 38.4]], "symbols": "Pd Pd Nb Pd Pd Pd Nb Pd Pd Pd Nb Pd Pd Pd Nb Pd Pd Pd Nb Pd Pd Pd Nb Pd Pd Pd Nb Pd Pd Pd Nb Pd Pd Pd Nb Pd Pd Pd Nb Pd Pd Pd Nb Pd Pd Pd Nb Pd Pd Pd Nb Pd Pd Pd Nb Pd Pd Pd Nb Pd Nb N Nb N Nb N Nb N Nb N Nb N Nb N Nb N Nb N Nb N Nb N Nb N Nb N Nb N Nb N Nb N Nb N Nb N Nb N Nb N Nb N Nb N Nb N Nb N Nb N Nb N Nb N Nb N Nb N Nb N Nb N Nb N Nb N Nb N Nb N Nb N Nb N Nb N Nb N Nb N Nb N Nb N Nb N Nb N Nb N Nb N Nb N Nb N", "substrate_atoms": 60, "positions_from_the_learned_potential_A": [[-1.95, 3.9, 7.41], [-3.89, 5.85, 7.41], [-3.89, 3.9, 9.26], [-1.95, 5.85, 9.28], [-3.89, 5.84, 11.29], [-1.95, 3.9, 11.29], [-1.95, 5.87, 13.28], [-3.96, 3.89, 13.28], [-1.96, 3.9, 15.02], [-3.93, 5.78, 15.3], [-4.26, 3.52, 17.48], [-1.97, 5.4, 17.24], [-1.95, 7.8, 7.41], [-3.89, 9.74, 7.41], [-3.89, 7.8, 9.26], [-1.95, 9.74, 9.28], [-3.89, 9.74, 11.29], [-1.95, 7.79, 11.29], [-1.91, 9.74, 13.28], [-3.89, 7.73, 13.29], [-1.91, 7.76, 15.28], [-3.88, 9.74, 15.02], [-3.53, 7.4, 17.45], [-2.4, 9.8, 17.24], [-5.84, 3.9, 7.41], [0.0, 1.95, 7.41], [-7.79, 3.9, 9.26], [-5.85, 5.85, 9.28], [0.0, 1.95, 11.29], [-5.84, 3.9, 11.29], [-5.85, 5.85, 13.3], [-0.01, 0.05, 13.28], [-5.9, 3.92, 15.3], [0.01, 2.0, 15.29], [-0.57, 0.48, 17.55], [-5.87, 5.84, 17.48], [-5.84, 7.8, 7.41], [0.0, 5.85, 7.41], [0.0, 3.9, 9.26], [1.95, 5.85, 9.28], [0.0, 5.84, 11.29], [-5.84, 7.79, 11.29], [1.93, 5.84, 13.28], [0.05, 3.91, 13.28], [-5.79, 7.77, 15.32], [0.04, 5.86, 15.27], [0.49, 4.49, 17.59], [2.66, 5.72, 17.3], [1.95, 7.8, 7.41], [-3.89, 1.95, 7.41], [0.0, 7.8, 9.26], [-1.95, 1.95, 9.28], [-3.89, 1.95, 11.29], [1.95, 7.79, 11.29], [-1.94, 1.92, 13.28], [0.0, 7.8, 13.28], [1.94, 7.8, 15.28], [-0.01, 9.72, 15.31], [0.09, 7.84, 17.47], [-1.75, 2.69, 17.32], [-1.97, 3.85, 30.7], [-3.92, 4.83, 30.99], [-3.93, 4.83, 28.78], [-1.99, 3.86, 28.57], [-1.99, 3.86, 26.4], [-3.93, 4.83, 26.4], [-3.75, 4.87, 24.24], [-1.77, 3.92, 24.31], [-2.07, 3.92, 22.14], [-3.98, 4.94, 22.0], [-3.86, 5.1, 19.68], [-1.98, 3.93, 20.08], [-0.03, 7.75, 30.7], [-1.97, 8.72, 30.99], [-1.99, 8.73, 28.78], [-0.04, 7.75, 28.57], [-0.04, 7.76, 26.4], [-1.99, 8.73, 26.4], [-1.83, 8.77, 24.29], [0.1, 7.84, 24.05], [-0.12, 7.85, 21.76], [-2.05, 8.84, 22.06], [-1.94, 8.9, 19.79], [-0.02, 7.83, 19.54], [-1.0, 0.93, 30.7], [-2.95, 1.91, 30.99], [-2.96, 1.91, 28.78], [-1.01, 0.93, 28.57], [-1.01, 0.94, 26.4], [-2.96, 1.91, 26.4], [-3.04, 2.11, 24.19], [-1.1, 1.15, 24.24], [-0.92, 0.9, 22.08], [-2.85, 1.89, 21.94], [-2.9, 2.0, 19.68], [-0.93, 0.89, 19.8], [-5.87, 5.8, 30.7], [-0.02, 2.88, 30.99], [-0.04, 2.88, 28.78], [-5.88, 5.8, 28.57], [-5.88, 5.81, 26.4], [-0.04, 2.88, 26.4], [0.14, 2.96, 24.2], [-5.7, 5.82, 24.33], [-5.93, 5.92, 22.18], [-0.1, 2.94, 21.96], [-0.04, 2.83, 19.65], [-5.89, 5.88, 20.09], [0.95, 4.83, 30.7], [-1.0, 5.8, 30.99], [-1.01, 5.8, 28.78], [0.94, 4.83, 28.57], [0.94, 4.83, 26.4], [-1.01, 5.81, 26.4], [-1.09, 6.01, 24.28], [0.86, 5.05, 24.22], [1.0, 4.82, 22.06], [-0.95, 5.82, 22.04], [-1.1, 5.89, 19.76], [0.8, 4.88, 19.8], [-3.92, 9.7, 30.7], [1.92, 6.78, 30.99], [1.91, 6.78, 28.78], [-3.93, 9.7, 28.57], [-3.93, 9.7, 26.4], [1.91, 6.78, 26.4], [2.05, 6.87, 24.16], [-3.79, 9.73, 24.32], [-4.01, 9.83, 22.14], [1.82, 6.84, 21.89], [1.96, 6.82, 19.62], [-3.92, 9.8, 20.07], [-4.9, 2.88, 30.7], [-6.84, 3.85, 30.99], [-6.86, 3.86, 28.78], [-4.91, 2.88, 28.57], [-4.91, 2.88, 26.4], [-6.86, 3.86, 26.4], [-6.95, 4.0, 24.17], [-5.01, 3.05, 24.14], [-4.8, 2.89, 21.92], [-6.75, 3.9, 21.94], [-6.7, 3.88, 19.62], [-4.73, 3.07, 19.68], [-2.95, 6.78, 30.7], [-4.9, 7.75, 30.99], [-4.91, 7.75, 28.78], [-2.96, 6.78, 28.57], [-2.96, 6.78, 26.4], [-4.91, 7.76, 26.4], [-4.99, 7.9, 24.17], [-3.04, 6.94, 24.08], [-2.87, 6.85, 21.81], [-4.82, 7.8, 21.93], [-5.06, 7.86, 19.66], [-3.02, 7.07, 19.59]], "relaxed_positions_A": [[-1.95, 3.9, 7.41], [-3.89, 5.85, 7.41], [-3.89, 3.9, 9.26], [-1.95, 5.85, 9.28], [-3.89, 5.84, 11.29], [-1.95, 3.9, 11.29], [-1.95, 5.84, 13.27], [-3.96, 3.89, 13.28], [-1.95, 3.89, 15.06], [-3.92, 5.78, 15.3], [-4.28, 3.58, 17.4], [-2.0, 5.36, 17.27], [-1.95, 7.8, 7.41], [-3.89, 9.74, 7.41], [-3.89, 7.8, 9.26], [-1.95, 9.74, 9.28], [-3.89, 9.74, 11.29], [-1.95, 7.79, 11.29], [-1.95, 9.74, 13.27], [-3.88, 7.73, 13.28], [-1.93, 7.75, 15.28], [-3.89, 9.74, 15.05], [-3.54, 7.4, 17.43], [-2.43, 9.78, 17.27], [-5.84, 3.9, 7.41], [0.0, 1.95, 7.41], [-7.79, 3.9, 9.26], [-5.85, 5.85, 9.28], [0.0, 1.95, 11.29], [-5.84, 3.9, 11.29], [-5.84, 5.85, 13.29], [-0.01, 0.06, 13.28], [-5.92, 3.92, 15.3], [0.02, 2.02, 15.3], [-0.36, 0.41, 17.43], [-5.84, 5.85, 17.51], [-5.84, 7.8, 7.41], [0.0, 5.85, 7.41], [0.0, 3.9, 9.26], [1.95, 5.85, 9.28], [0.0, 5.84, 11.29], [-5.84, 7.79, 11.29], [1.95, 5.84, 13.27], [0.06, 3.91, 13.28], [-5.78, 7.77, 15.3], [0.04, 5.85, 15.28], [0.39, 4.24, 17.43], [2.44, 5.79, 17.28], [1.95, 7.8, 7.41], [-3.89, 1.95, 7.41], [0.0, 7.8, 9.26], [-1.95, 1.95, 9.28], [-3.89, 1.95, 11.29], [1.95, 7.79, 11.29], [-1.95, 1.95, 13.27], [-0.0, 7.79, 13.27], [1.94, 7.83, 15.27], [-0.04, 9.73, 15.28], [0.03, 7.79, 17.27], [-1.91, 2.44, 17.3], [-1.94, 3.85, 30.69], [-3.88, 4.82, 30.97], [-3.9, 4.82, 28.76], [-1.95, 3.85, 28.56], [-1.95, 3.85, 26.39], [-3.9, 4.83, 26.39], [-3.73, 4.84, 24.21], [-1.87, 3.7, 24.29], [-1.98, 3.97, 22.12], [-3.95, 4.84, 21.98], [-3.84, 5.08, 19.7], [-1.96, 3.87, 20.05], [0.01, 7.74, 30.69], [-1.93, 8.72, 30.97], [-1.95, 8.72, 28.76], [-0.0, 7.74, 28.56], [0.0, 7.75, 26.39], [-1.95, 8.72, 26.39], [-1.81, 8.74, 24.27], [0.01, 7.66, 23.96], [-0.03, 7.78, 21.68], [-1.98, 8.74, 22.02], [-1.9, 8.87, 19.78], [-0.01, 7.76, 19.34], [-0.96, 0.92, 30.69], [-2.91, 1.9, 30.97], [-2.92, 1.9, 28.76], [-0.97, 0.93, 28.56], [-0.97, 0.93, 26.39], [-2.92, 1.9, 26.39], [-3.05, 1.83, 24.26], [-1.01, 1.03, 24.16], [-0.94, 0.89, 21.92], [-2.91, 1.92, 22.01], [-2.9, 1.9, 19.78], [-0.9, 0.78, 19.64], [-5.83, 5.79, 30.69], [0.01, 2.87, 30.97], [0.0, 2.87, 28.76], [-5.84, 5.8, 28.56], [-5.84, 5.8, 26.39], [0.0, 2.88, 26.39], [0.16, 2.9, 24.19], [-5.77, 5.64, 24.34], [-5.89, 5.88, 22.2], [-0.05, 2.92, 21.93], [-0.02, 2.72, 19.67], [-5.86, 5.83, 20.14], [0.99, 4.82, 30.69], [-0.96, 5.8, 30.97], [-0.97, 5.8, 28.76], [0.97, 4.82, 28.56], [0.97, 4.83, 26.39], [-0.97, 5.8, 26.39], [-1.1, 5.78, 24.22], [0.92, 4.93, 24.08], [0.95, 4.83, 21.75], [-0.95, 5.85, 21.99], [-1.11, 5.86, 19.77], [0.74, 4.8, 19.52], [-3.88, 9.69, 30.69], [1.96, 6.77, 30.97], [1.95, 6.77, 28.76], [-3.9, 9.69, 28.56], [-3.9, 9.7, 26.39], [1.95, 6.77, 26.39], [1.99, 6.81, 24.2], [-3.88, 9.57, 24.3], [-3.92, 9.8, 22.12], [1.89, 6.79, 21.97], [1.95, 6.74, 19.76], [-3.89, 9.74, 20.04], [-4.86, 2.87, 30.69], [-6.81, 3.85, 30.97], [-6.82, 3.85, 28.76], [-4.87, 2.87, 28.56], [-4.87, 2.88, 26.39], [-6.82, 3.85, 26.39], [-6.94, 3.78, 24.16], [-4.9, 2.95, 24.06], [-4.87, 2.88, 21.76], [-6.77, 3.89, 21.93], [-6.63, 3.82, 19.64], [-4.66, 3.01, 19.49], [-2.91, 6.77, 30.69], [-4.86, 7.74, 30.97], [-4.87, 7.74, 28.76], [-2.92, 6.77, 28.56], [-2.92, 6.77, 26.39], [-4.87, 7.75, 26.39], [-5.01, 7.69, 24.21], [-2.97, 6.88, 24.07], [-2.91, 6.8, 21.76], [-4.85, 7.79, 21.96], [-5.1, 7.82, 19.7], [-3.02, 7.05, 19.51]], "largest_force_eV_per_A": 0.089}, "run_times": ["structure search with the learned potential PET-MAD and D3 (156 atoms): 218 s on 16 vCPUs (Intel Xeon).", "r²SCAN+rVV10 relaxation of a slab in our DFT code, 7 runs (60 to 156 atoms): 45 to 1,083 s each on 16 vCPUs (AMD EPYC, Intel Xeon).", "r²SCAN+rVV10 single point of a slab in our DFT code, 5 runs (60 to 156 atoms): 66 to 296 s each on 16 vCPUs (AMD EPYC)."]}